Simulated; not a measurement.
{"formula": "Ca5Ag3", "space_group": "I4/mcm", "property": "shifts of the vibrations at Γ with pressure", "method": {"name": "harmonic modes at Γ, from force constants by perturbation theory in r²SCAN, in cells with 2% less and more volume, with the shape and atoms relaxed", "program": "The DFT code, with our own scripts for the modes and their slopes", "known_error": "In our only test on a metal, Sb, the slope was nearly twice the measured one, while in 14 insulators without moments, half of 62 measured slopes, all under 10 cm⁻¹ per GPa, were met within 0.4."}, "notes": ["A Grüneisen parameter is −d ln ν/d ln V, and a slope is that times the frequency over the bulk modulus, both at zero pressure and 0 K.", "Under 50 cm⁻¹ neither a Grüneisen parameter nor a slope counts as a value, since a small error in the forces can change them much.", "In our tests, two codes' Grüneisen parameters differed by up to 0.15 for lines above 170 cm⁻¹, and mostly by up to 0.4 for those from 90 to 150, and none under 90 was compared. For a line near 90 cm⁻¹ that pressure softens fast, they were −5.9 and −4.4.", "In our tests on 20 non-magnetic metals in r²SCAN, 1.5 times the k-points along each axis changed the highest line's Grüneisen parameter by 3% or less in 18, and by 10 and 14% in the other two.", "The k-points can move a metal's low modes far: in our tests a denser mesh raised one by half in one metal, and made a large imaginary one real in another.", "Wavevectors q are in the reciprocal axes of the conventional cell."], "caution": "Some of these results are doubtful; see the notes after them.", "values": {"highest_mode_slope_cm-1_per_GPa": 7.6, "highest_mode_gruneisen_parameter": 1.27, "least_gruneisen_parameter_of_modes_from_50_cm-1": 0.1, "modes": [{"frequency_cm-1": 47, "symmetry": "A2g", "allowed_in": "neither Raman nor infrared", "gruneisen_parameter": null, "slope_cm-1_per_GPa": null, "kinetic_energy_and_motion": "Ag 99%"}, {"frequency_cm-1": 51, "symmetry": "A2u", "allowed_in": "infrared", "gruneisen_parameter": 3.6, "slope_cm-1_per_GPa": 5.8, "kinetic_energy_and_motion": "Ag 82%, Ca 18%"}, {"frequency_cm-1": 57, "symmetry": "B1u", "allowed_in": "neither Raman nor infrared", "gruneisen_parameter": 0.1, "slope_cm-1_per_GPa": 0.1, "kinetic_energy_and_motion": "Ag 86%"}, {"frequency_cm-1": 61, "symmetry": "Eu", "allowed_in": "infrared", "gruneisen_parameter": 0.8, "slope_cm-1_per_GPa": 1.6, "kinetic_energy_and_motion": "Ag 95%"}, {"frequency_cm-1": 63, "symmetry": "Eg", "allowed_in": "Raman", "gruneisen_parameter": 1.8, "slope_cm-1_per_GPa": 3.5, "kinetic_energy_and_motion": "Ag 98%"}, {"frequency_cm-1": 65, "symmetry": "A1u", "allowed_in": "neither Raman nor infrared", "gruneisen_parameter": 1.8, "slope_cm-1_per_GPa": 3.6, "kinetic_energy_and_motion": "Ca 100%"}, {"frequency_cm-1": 67, "symmetry": "Eu", "allowed_in": "infrared", "gruneisen_parameter": 1.2, "slope_cm-1_per_GPa": 2.5, "kinetic_energy_and_motion": "Ag 93%"}, {"frequency_cm-1": 71, "symmetry": "Eg", "allowed_in": "Raman", "gruneisen_parameter": 0.9, "slope_cm-1_per_GPa": 1.9, "kinetic_energy_and_motion": "Ag 93%"}, {"frequency_cm-1": 78, "symmetry": "B1g", "allowed_in": "Raman", "gruneisen_parameter": 1.5, "slope_cm-1_per_GPa": 3.7, "kinetic_energy_and_motion": "Ag 95%"}, {"frequency_cm-1": 86, "symmetry": "A2g", "allowed_in": "neither Raman nor infrared", "gruneisen_parameter": 1.1, "slope_cm-1_per_GPa": 2.9, "kinetic_energy_and_motion": "Ag 98%"}, {"frequency_cm-1": 97, "symmetry": "A2u", "allowed_in": "infrared", "gruneisen_parameter": 0.7, "slope_cm-1_per_GPa": 2.1, "kinetic_energy_and_motion": "Ca 58%, Ag 42%"}, {"frequency_cm-1": 105, "symmetry": "Eu", "allowed_in": "infrared", "gruneisen_parameter": 1.7, "slope_cm-1_per_GPa": 5.5, "kinetic_energy_and_motion": "Ca 94%"}, {"frequency_cm-1": 108, "symmetry": "A1g", "allowed_in": "Raman", "gruneisen_parameter": 1.0, "slope_cm-1_per_GPa": 3.5, "kinetic_energy_and_motion": "Ag 76%, Ca 24%"}, {"frequency_cm-1": 110, "symmetry": "B2g", "allowed_in": "Raman", "gruneisen_parameter": 0.8, "slope_cm-1_per_GPa": 3.0, "kinetic_energy_and_motion": "Ag 80%, Ca 20%"}, {"frequency_cm-1": 111, "symmetry": "Eg", "allowed_in": "Raman", "gruneisen_parameter": 1.3, "slope_cm-1_per_GPa": 4.6, "kinetic_energy_and_motion": "Ca 97%"}, {"frequency_cm-1": 112, "symmetry": "Eu", "allowed_in": "infrared", "gruneisen_parameter": 1.9, "slope_cm-1_per_GPa": 6.6, "kinetic_energy_and_motion": "Ca 67%, Ag 33%"}, {"frequency_cm-1": 117, "symmetry": "B2u", "allowed_in": "neither Raman nor infrared", "gruneisen_parameter": 1.0, "slope_cm-1_per_GPa": 3.8, "kinetic_energy_and_motion": "Ca 100%"}, {"frequency_cm-1": 119, "symmetry": "Eu", "allowed_in": "infrared", "gruneisen_parameter": 1.6, "slope_cm-1_per_GPa": 5.8, "kinetic_energy_and_motion": "Ca 96%"}, {"frequency_cm-1": 121, "symmetry": "B1g", "allowed_in": "Raman", "gruneisen_parameter": 1.4, "slope_cm-1_per_GPa": 5.3, "kinetic_energy_and_motion": "Ca 95%"}, {"frequency_cm-1": 124, "symmetry": "A2g", "allowed_in": "neither Raman nor infrared", "gruneisen_parameter": 1.5, "slope_cm-1_per_GPa": 5.7, "kinetic_energy_and_motion": "Ca 97%"}, {"frequency_cm-1": 131, "symmetry": "A2u", "allowed_in": "infrared", "gruneisen_parameter": 1.4, "slope_cm-1_per_GPa": 5.8, "kinetic_energy_and_motion": "Ca 87%"}, {"frequency_cm-1": 131, "symmetry": "B1u", "allowed_in": "neither Raman nor infrared", "gruneisen_parameter": 1.6, "slope_cm-1_per_GPa": 6.5, "kinetic_energy_and_motion": "Ca 90%"}, {"frequency_cm-1": 132, "symmetry": "Eg", "allowed_in": "Raman", "gruneisen_parameter": 1.3, "slope_cm-1_per_GPa": 5.4, "kinetic_energy_and_motion": "Ca 94%"}, {"frequency_cm-1": 149, "symmetry": "A1g", "allowed_in": "Raman", "gruneisen_parameter": 1.7, "slope_cm-1_per_GPa": 7.8, "kinetic_energy_and_motion": "Ca 79%, Ag 21%"}, {"frequency_cm-1": 149, "symmetry": "B2g", "allowed_in": "Raman", "gruneisen_parameter": 1.3, "slope_cm-1_per_GPa": 5.9, "kinetic_energy_and_motion": "Ca 86%"}, {"frequency_cm-1": 158, "symmetry": "A2u", "allowed_in": "infrared", "gruneisen_parameter": 0.9, "slope_cm-1_per_GPa": 4.5, "kinetic_energy_and_motion": "Ca 99%"}, {"frequency_cm-1": 159, "symmetry": "B1u", "allowed_in": "neither Raman nor infrared", "gruneisen_parameter": 1.7, "slope_cm-1_per_GPa": 8.7, "kinetic_energy_and_motion": "Ca 96%"}, {"frequency_cm-1": 165, "symmetry": "Eg", "allowed_in": "Raman", "gruneisen_parameter": 1.5, "slope_cm-1_per_GPa": 7.9, "kinetic_energy_and_motion": "Ca 100%"}, {"frequency_cm-1": 170, "symmetry": "A1u", "allowed_in": "neither Raman nor infrared", "gruneisen_parameter": 1.25, "slope_cm-1_per_GPa": 6.7, "kinetic_energy_and_motion": "Ca 100%"}, {"frequency_cm-1": 179, "symmetry": "A1g", "allowed_in": "Raman", "gruneisen_parameter": 1.63, "slope_cm-1_per_GPa": 9.2, "kinetic_energy_and_motion": "Ca 97%"}, {"frequency_cm-1": 179, "symmetry": "B2g", "allowed_in": "Raman", "gruneisen_parameter": 1.63, "slope_cm-1_per_GPa": 9.2, "kinetic_energy_and_motion": "Ca 94%"}, {"frequency_cm-1": 179, "symmetry": "Eu", "allowed_in": "infrared", "gruneisen_parameter": 1.3, "slope_cm-1_per_GPa": 7.3, "kinetic_energy_and_motion": "Ca 94%"}, {"frequency_cm-1": 188, "symmetry": "Eu", "allowed_in": "infrared", "gruneisen_parameter": 1.27, "slope_cm-1_per_GPa": 7.6, "kinetic_energy_and_motion": "Ca 99%"}], "bulk_modulus_GPa": 32, "percent_change_of_axes_for_1_percent_of_volume": {"a": 0.29, "c": 0.43}}, "structure": {"cell": {"a": 7.951, "c": 14.966}, "sites": [["Ca", "4c", 0, 0, 0], ["Ca", "16l", 0.1692, 0.6692, 0.1451], ["Ag", "4a", 0, 0, 0.25], ["Ag", "8h", 0.3752, 0.8752, 0]], "relaxed_in": "r²SCAN", "starting_structure": "a measured one from the Crystallography Open Database"}, "ground_state": {"method": "r²SCAN", "program": "dft", "energy_above_hull_meV_per_atom": 0, "magnetic_order": "none"}, "notes_on_the_results": {"notes": ["If it's really a metal, free electrons largely hide the infrared lines.", "Its harmonic spectrum, by frozen waves, has a mode of 13i cm⁻¹ at the zone-boundary point q = (0, 0, 1), so the crystal may distort at 0 K, and all of this is for the undistorted structure."]}, "run_times": {"this_property": ["r²SCAN relaxation in a fixed cell, 5 runs (16 atoms, 200 k-points): from 13 s (2 steps) to 27 s (3 steps) on 16 vCPUs, summing to 1.9 min.", "r²SCAN DFPT Γ-point phonons with their ground state, 3 runs (16 atoms, 200 k-points): 19 to 61 min each on 16 vCPUs, summing to 2.0 h.", "Together these used 32 vCPU-hours."]}}